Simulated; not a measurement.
{"formula": "Sc2TiRu5Si2", "space_group": "P4/mbm", "property": "relaxed structure and formation energy", "method": {"name": "r²SCAN", "program": "dft", "known_error": "On alloys and other crystals with few anions or none in our tests, it missed measured formation enthalpies by 0.05 eV per atom and volumes by 1.5% on average. Its competing phases and elements may have used any of our builds. Put on one zero, their energies agreed within 0.13 meV per atom in nine of ten, but about one magnetic run in fifty ended in another state."}, "notes": ["A learned potential took the relaxation's first steps, and DFT finished it. No distortion of lower symmetry was looked for, except any that an order of spins or orbitals brings, so the crystal may be unstable against one.", "The hull is built from a list of measured and predicted phases of these elements, in the same method. Most of those were relaxed by a learned potential and then loosely by DFT, which in a few left the potential's cell as it was.", "In our tests the cohesive energies of 22 transition metals missed by 0.4 eV per atom on average, and a compound carries its elements' errors in proportion.", "The states at the Fermi level are averaged over about 0.1 eV.", "A label such as Ru1 counts that element's sites, in the structure's order.", "Our list of phases has no other structure of this formula, so none was compared."], "structure": {"cell": {"a": 9.727, "c": 3.164}, "sites": [["Sc", "4g", 0.172, 0.672, 0], ["Ti", "2a", 0, 0, 0], ["Ru", "2c", 0, 0.5, 0.5], ["Ru", "8j", 0.0688, 0.2049, 0.5], ["Si", "4g", 0.371, 0.871, 0]], "relaxed_in": "r²SCAN", "before_relaxation": {"source": "a calculated one from the Alexandria database", "space_group": "P4/mbm", "cell": {"a": 9.8, "c": 3.171}, "sites": [["Sc", "4g", 0.172, 0.672, 0], ["Ti", "2a", 0, 0, 0], ["Ru", "2c", 0, 0.5, 0.5], ["Ru", "8j", 0.0676, 0.2042, 0.5], ["Si", "4g", 0.3708, 0.8708, 0]]}}, "values": {"formation_energy_eV_per_atom": -0.762, "energy_above_hull_meV_per_atom": 37, "cohesive_energy_eV_per_atom": 6.12, "band_gap_eV": 0.0, "states_at_fermi_level_per_eV_per_atom": 0.73, "unenhanced_sommerfeld_coefficient_mJ_per_K2_per_mol_of_atoms": 1.71, "density_g_per_cm3": 7.76, "volume_Å3_per_atom": 14.97, "magnetic_order": "none", "dimensions_of_bonding": 3, "is_polar": false, "nearest_neighbours_Å": {"Ru–Si": 2.34, "Ti–Ru": 2.63, "Sc–Si": 2.74}, "neighbours": {"Sc": "3 Si (1 at 2.74 and 2 at 2.96 Å), 10 Ru (2 at 2.85, 4 at 2.99 and 4 at 3.07 Å) and 2 Sc at 3.16 Å", "Ti": "8 Ru at 2.63 Å and 2 Ti at 3.16 Å", "Ru1": "4 Si at 2.38 Å, 4 Sc at 2.85 Å and 6 Ru (4 at 2.95 and 2 at 3.16 Å)", "Ru2": "2 Si at 2.34 Å (85° apart), 2 Ti at 2.63 Å, 6 Ru at 2.95 to 3.16 Å and 4 Sc (2 at 2.99 and 2 at 3.07 Å)", "Si": "6 Ru (4 at 2.34 and 2 at 2.38 Å) and 3 Sc (1 at 2.74 and 2 at 2.96 Å)"}, "shortest_distances_of_other_pairs_Å": {"Si–Si": 3.16, "Sc–Ti": 3.6, "Ti–Si": 3.82}, "lowest_mixture_of_other_formulas": [{"formula": "Ru2TiSi", "space_group": "Fm-3m", "share_of_atoms": 0.4, "formation_energy_eV_per_atom": -0.968, "structure_is_from": "the Materials Project"}, {"formula": "ScRu2", "space_group": "P6_3/mmc", "share_of_atoms": 0.3, "formation_energy_eV_per_atom": -0.404, "structure_is_from": "the Materials Project"}, {"formula": "ScRuSi", "space_group": "P-62m", "share_of_atoms": 0.3, "formation_energy_eV_per_atom": -0.969, "structure_is_from": "the Materials Project"}], "energy_above_that_mixture_meV_per_atom": 37}, "notes_on_the_results": {"notes": ["The formation energy is relative to hcp Sc (ferromagnetic in r²SCAN, unlike the real metal; the moments lower that metal by about 40 meV per Sc atom), ω-Ti (lower in r²SCAN than its usual form), hcp Ru and diamond Si.", "No lower state came from starting with parallel or opposed spins."]}, "run_times": {"relaxation_and_ground_state": ["The learned potential PET-MAD, first guess at the structure, which DFT may not use (20 atoms): 16 s on 4 vCPUs (AMD EPYC).", "r²SCAN single point, 5 runs (20 atoms): from 27 s (108 k-points, light settings) to 63 s (108 k-points, spin-polarised, light settings) on 4 vCPUs, summing to 3.7 min.", "r²SCAN single point, 6 runs: from 10 s (20 atoms, 108 k-points, spin-polarised, light settings) to 29 s (40 atoms, 54 k-points, spin-polarised, light settings) on 16 vCPUs, summing to 95 s.", "r²SCAN relaxation (20 atoms, 126 k-points, 5 steps): 13 s on 16 vCPUs (AMD EPYC).", "r²SCAN single point with band energies (20 atoms, 144 k-points, bands at 108 k-points): 14 s on 16 vCPUs (AMD EPYC).", "Together these used 48 vCPU-minutes."]}}